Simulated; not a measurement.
{"material": "amorphous HfTiO₄ on Ge", "family": "amorphous insulators on silicon, germanium and other cubic channels", "design": {"channel": "Ge", "host": "Ti", "guest": "Hf", "share": 0.5, "nitrogen": 0}, "what": "one cell of amorphous HfTiO₄", "formula": "Hf17Ti17O68", "method": "Quenched from the melt with the learned potential PET-MAD, which also gave the vibrations, and relaxed with its cell in r²SCAN (our DFT code). The gap with vibrations is from one snapshot, so its difference from the gap at rest is noisy. A gap is at Γ. It passes over one filled level for every 20 anions, and up to as many empty ones that are spread over fewer than ten atoms. The optical permittivity is from r²SCAN in VASP.", "check_against_measurements": {"summary": "This method failed its check, against internal photoemission from one group on 12 channels and photoemission from seven groups on silicon. Between channels, a change in the insulator's conduction edge over the channel's valence edge was 0.68 eV off (root mean square), where 0.5 was allowed and predicting no change gives 0.70. A change of insulator was 0.69 eV off for electrons, against 0.64, and 0.87 for holes, against 0.92. Without silica, both were about twice as far off as predicting no change. Against internal photoemission, the conduction edges of insulators other than silica lay 0.5 eV too low on silicon, on average, and 0.5 eV too high on germanium. Barriers for holes were 0.7 eV too high on average, and Al₂O₃'s and HfO₂'s on silicon 0.9 to 2.3 eV too high. Nine of the alloy channels weren't compared, SiGe among them. The channel's gap, which the barrier for electrons subtracts, is unchecked, as are the density, the permittivity and the bonds.", "properties": {}}, "caveats": ["By our own rule, a cell is partly crystallised if its cations' strongest Bragg peak is over half a perfect crystal's. Glassy ones have 0.15 to 0.4 of it, and some lie between.", "The hybrid's gaps of these glasses can miss those of real films by about 2 eV either way. Silica's is 9.9 eV against a measured 8.9 (Afanas'ev and Stesmans, 2000)."], "quench_ps": 14.1, "partly_crystallised": false, "density_g_cm3": 6.179, "optical_permittivity_zz": 4.331, "gap_ev": {"r2scan": 3.6, "hse06": 4.717, "dielectric_dependent_pbe0": 5.299, "dielectric_dependent_pbe0_with_vibrations": 5.129}, "cations": {"Hf": {"anions_around": 6.529, "median_bond_angstrom": 2.11}, "Ti": {"anions_around": 5.353, "median_bond_angstrom": 1.921}}, "largest_force_left_ev_angstrom": 0.048, "structure_from_learned_potential": {"lattice_angstrom": [[11.015, 0.0, 0.0], [0.0, 11.015, 0.0], [0.0, 0.0, 11.015]], "sites_fractional": [["O", 0.7298, 0.4242, 0.1016], ["O", 0.9467, 0.5134, 0.0144], ["O", 0.3238, 0.1962, 0.12], ["O", 0.1867, 0.5638, 0.4097], ["Ti", 0.1331, 0.5199, 0.2634], ["Ti", 0.3664, 0.68, 0.7596], ["O", 0.2612, 0.2134, 0.5517], ["Ti", 0.5536, 0.4693, 0.7136], ["O", 0.735, 0.5067, 0.7038], ["O", 0.829, 0.8205, 0.2145], ["Hf", 0.3441, 0.6366, 0.4593], ["O", 0.4076, 0.8091, 0.8568], ["Ti", 0.1573, 0.1266, 0.1366], ["O", 0.2088, 0.0406, 0.9841], ["O", 0.9988, 0.4288, 0.2443], ["Hf", 0.4399, 0.2847, 0.5241], ["Hf", 0.4039, 0.3831, 0.1176], ["Ti", 0.4504, 0.99, 0.6446], ["O", 0.2604, 0.4423, 0.2013], ["Hf", 0.1538, 0.8468, 0.5282], ["O", 0.2699, 0.7874, 0.3782], ["Ti", 0.7458, 0.0732, 0.2403], ["O", 0.1189, 0.0325, 0.5033], ["Hf", 0.4633, 0.0966, 0.2198], ["O", 0.5688, 0.7556, 0.1099], ["O", 0.1913, 0.4842, 0.6698], ["O", 0.0168, 0.1433, 0.7336], ["O", 0.2983, 0.7274, 0.6089], ["O", 0.426, 0.4743, 0.4505], ["O", 0.0654, 0.9685, 0.1643], ["O", 0.4218, 0.3571, 0.6914], ["O", 0.8516, 0.0332, 0.3534], ["O", 0.7611, 0.1365, 0.8309], ["Hf", 0.2759, 0.4005, 0.8103], ["O", 0.9562, 0.4948, 0.5279], ["O", 0.2959, 0.0006, 0.2651], ["O", 0.6119, 0.8995, 0.9057], ["O", 0.7896, 0.0184, 0.0701], ["O", 0.6739, 0.6038, 0.2484], ["O", 0.8142, 0.2225, 0.1887], ["Ti", 0.6464, 0.256, 0.9331], ["Ti", 0.5869, 0.5219, 0.389], ["Hf", 0.3633, 0.1471, 0.9306], ["Hf", 0.1989, 0.8384, 0.2195], ["O", 0.3365, 0.017, 0.7833], ["O", 0.556, 0.8681, 0.6145], ["O", 0.5084, 0.1291, 0.5902], ["Ti", 0.0391, 0.5373, 0.6598], ["O", 0.9645, 0.6325, 0.8137], ["Hf", 0.9227, 0.3503, 0.1023], ["Ti", 0.7407, 0.9929, 0.9074], ["O", 0.6221, 0.4004, 0.8607], ["O", 0.3178, 0.9672, 0.5509], ["O", 0.8332, 0.3161, 0.9249], ["O", 0.306, 0.8221, 0.0687], ["O", 0.5232, 0.6326, 0.6565], ["O", 0.875, 0.8972, 0.8897], ["O", 0.5098, 0.6885, 0.3831], ["Ti", 0.4838, 0.8531, 0.0082], ["Hf", 0.8199, 0.4987, 0.8687], ["O", 0.5396, 0.1542, 0.8688], ["O", 0.3936, 0.1904, 0.3643], ["O", 0.7225, 0.6276, 0.9535], ["Hf", 0.0909, 0.6175, 0.9718], ["O", 0.1253, 0.9108, 0.7326], ["O", 0.7382, 0.8159, 0.4431], ["O", 0.6979, 0.593, 0.4926], ["O", 0.958, 0.4084, 0.7567], ["Hf", 0.9502, 0.8056, 0.734], ["Ti", 0.658, 0.7371, 0.5903], ["O", 0.9395, 0.8979, 0.5702], ["O", 0.6248, 0.1715, 0.3064], ["O", 0.3886, 0.3284, 0.9445], ["O", 0.8227, 0.2618, 0.6156], ["O", 0.5267, 0.4045, 0.2595], ["O", 0.6003, 0.9612, 0.2444], ["Ti", 0.894, 0.2433, 0.7585], ["O", 0.4859, 0.5304, 0.0546], ["O", 0.0573, 0.707, 0.6157], ["Hf", 0.2267, 0.8779, 0.8961], ["O", 0.0527, 0.226, 0.068], ["Ti", 0.6363, 0.5784, 0.0821], ["O", 0.453, 0.0108, 0.0491], ["O", 0.5649, 0.2385, 0.0944], ["O", 0.2146, 0.6928, 0.8423], ["O", 0.1401, 0.1807, 0.2971], ["O", 0.4115, 0.5363, 0.8191], ["Ti", 0.2367, 0.1127, 0.4056], ["Hf", 0.791, 0.425, 0.5446], ["Ti", 0.895, 0.8847, 0.4152], ["Hf", 0.9268, 0.8893, 0.0791], ["O", 0.732, 0.4002, 0.3677], ["Hf", 0.6493, 0.7825, 0.2815], ["O", 0.1866, 0.4732, 0.9486], ["O", 0.236, 0.2225, 0.8071], ["O", 0.065, 0.8098, 0.9787], ["O", 0.1254, 0.6624, 0.162], ["O", 0.0485, 0.831, 0.3675], ["Hf", 0.1816, 0.0962, 0.6792], ["O", 0.5982, 0.3869, 0.5603], ["Ti", 0.6737, 0.3244, 0.2325], ["O", 0.7775, 0.7634, 0.6923]]}, "structure_after_r2scan": {"lattice_angstrom": [[10.838, -0.275, 0.088], [-0.275, 11.26, -0.007], [0.088, -0.007, 10.876]], "sites_fractional": [["O", 0.7242, 0.4281, 0.0976], ["O", 0.9433, 0.5131, 0.0174], ["O", 0.3233, 0.188, 0.1211], ["O", 0.1898, 0.5617, 0.4199], ["Ti", 0.1368, 0.5141, 0.273], ["Ti", 0.3566, 0.6722, 0.762], ["O", 0.2582, 0.2101, 0.5517], ["Ti", 0.5513, 0.4733, 0.7141], ["O", 0.7372, 0.5093, 0.7026], ["O", 0.8295, 0.8154, 0.2121], ["Hf", 0.35, 0.6392, 0.4713], ["O", 0.4077, 0.8068, 0.8519], ["Ti", 0.1523, 0.1211, 0.1357], ["O", 0.2034, 0.0349, 0.9829], ["O", 0.9988, 0.4227, 0.2448], ["Hf", 0.4395, 0.2853, 0.5211], ["Hf", 0.401, 0.3744, 0.1273], ["Ti", 0.4521, 0.9946, 0.6422], ["O", 0.2584, 0.4294, 0.2134], ["Hf", 0.1577, 0.8441, 0.5285], ["O", 0.2751, 0.781, 0.3784], ["Ti", 0.7482, 0.0774, 0.239], ["O", 0.1169, 0.0248, 0.5034], ["Hf", 0.4637, 0.0919, 0.2176], ["O", 0.5673, 0.7568, 0.1024], ["O", 0.2128, 0.5109, 0.6832], ["O", 0.0107, 0.1455, 0.7271], ["O", 0.2991, 0.7396, 0.6148], ["O", 0.4246, 0.4792, 0.4493], ["O", 0.0631, 0.9679, 0.17], ["O", 0.4182, 0.361, 0.6905], ["O", 0.8537, 0.0327, 0.3494], ["O", 0.7612, 0.1385, 0.8319], ["Hf", 0.2749, 0.3983, 0.8186], ["O", 0.9675, 0.4937, 0.5346], ["O", 0.2948, 0.9964, 0.2694], ["O", 0.6152, 0.9093, 0.8991], ["O", 0.796, 0.0179, 0.0699], ["O", 0.669, 0.6081, 0.2461], ["O", 0.8163, 0.2279, 0.1824], ["Ti", 0.6433, 0.2566, 0.9285], ["Ti", 0.5881, 0.5226, 0.389], ["Hf", 0.3607, 0.1472, 0.9286], ["Hf", 0.1977, 0.8337, 0.2233], ["O", 0.3341, 0.0155, 0.7832], ["O", 0.5534, 0.8742, 0.6074], ["O", 0.5074, 0.1361, 0.5867], ["Ti", 0.0491, 0.5431, 0.6669], ["O", 0.9601, 0.6313, 0.8133], ["Hf", 0.9344, 0.3459, 0.0952], ["Ti", 0.7527, 0.9951, 0.9034], ["O", 0.6203, 0.4006, 0.8603], ["O", 0.3187, 0.9707, 0.548], ["O", 0.8316, 0.3172, 0.9238], ["O", 0.3075, 0.8243, 0.0673], ["O", 0.5094, 0.6302, 0.6429], ["O", 0.8837, 0.8982, 0.8849], ["O", 0.5168, 0.6938, 0.3913], ["Ti", 0.4834, 0.8557, 0.0048], ["Hf", 0.8171, 0.498, 0.872], ["O", 0.5333, 0.1625, 0.8546], ["O", 0.3939, 0.1911, 0.3605], ["O", 0.7223, 0.6266, 0.9497], ["Hf", 0.0935, 0.6159, 0.9837], ["O", 0.119, 0.9087, 0.7346], ["O", 0.7379, 0.8181, 0.4377], ["O", 0.7023, 0.5948, 0.4909], ["O", 0.9724, 0.4101, 0.7643], ["Hf", 0.9404, 0.7976, 0.7312], ["Ti", 0.6466, 0.7421, 0.5798], ["O", 0.9372, 0.8899, 0.5678], ["O", 0.6267, 0.1709, 0.3046], ["O", 0.383, 0.3276, 0.949], ["O", 0.8194, 0.2745, 0.6182], ["O", 0.5276, 0.3934, 0.2668], ["O", 0.6011, 0.9615, 0.2413], ["Ti", 0.8957, 0.2501, 0.7569], ["O", 0.4771, 0.5259, 0.0659], ["O", 0.0562, 0.7069, 0.6147], ["Hf", 0.2269, 0.8772, 0.894], ["O", 0.0574, 0.2231, 0.0618], ["Ti", 0.6331, 0.5754, 0.0815], ["O", 0.4541, 0.0119, 0.0437], ["O", 0.5647, 0.2346, 0.0904], ["O", 0.2071, 0.695, 0.8475], ["O", 0.1374, 0.175, 0.2969], ["O", 0.4171, 0.5378, 0.826], ["Ti", 0.2343, 0.1106, 0.4047], ["Hf", 0.7931, 0.4328, 0.5414], ["Ti", 0.8979, 0.8873, 0.4104], ["Hf", 0.9276, 0.889, 0.0776], ["O", 0.739, 0.408, 0.3622], ["Hf", 0.6462, 0.7854, 0.2743], ["O", 0.184, 0.4734, 0.9562], ["O", 0.2352, 0.22, 0.8062], ["O", 0.0659, 0.8028, 0.9948], ["O", 0.1372, 0.6518, 0.1697], ["O", 0.0513, 0.827, 0.365], ["Hf", 0.1756, 0.0926, 0.6809], ["O", 0.5974, 0.3915, 0.5554], ["Ti", 0.6774, 0.326, 0.2308], ["O", 0.7636, 0.7611, 0.6898]]}, "run_times": ["r²SCAN and HSE06 on the channel's crystal in our DFT code (8 atoms): 44 s on 16 vCPUs (Intel Xeon).", "melt, quench and vibrations of the glass with PET-MAD, 6 runs (102 atoms): 2,140 to 2,190 s each on 4 vCPUs (AMD EPYC).", "r²SCAN relaxation of the glass in our DFT code, 6 runs (102 atoms): 198 to 529 s each on 16 vCPUs (AMD EPYC, Intel Xeon).", "levels of the glass in our DFT code, once with HSE06 and twice with dielectric-dependent PBE0, 6 runs (102 atoms): 435 to 1,007 s each on 16 vCPUs (AMD EPYC, Intel Xeon).", "melt and quench of the insulator on the channel with PET-MAD, 10 runs (230 atoms): 632 to 1,403 s each on 16 vCPUs (AMD EPYC, Intel Xeon).", "r²SCAN relaxation of the stack in our DFT code, 10 runs (230 atoms): 281 to 1,574 s each on 16 vCPUs (AMD EPYC, Intel Xeon)."]}